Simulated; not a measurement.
{"material": "amorphous C₃₈H₃₃Si₂₉ at 2.379 g/cm³", "nominal_atomic_percent": {"C": 38.0, "H": 33.0, "Si": 29.0}, "how_its_cells_were_made": "Learned potentials (NEPs) cooled 6 melts of about 128 atoms (starting temperature 3400 to 4000 K) at 7.5 to 32 K/ps, at the stated density. Of several coolings of each, the amorphous one of lowest energy was annealed by the learned potential PET-MAD. The amorphous ones were 6 from the NEP fitted to PBEsol. VASP, in r²SCAN+rVV10 without spin, then relaxed each glass's atoms at 0 K. Springs hindered gas molecules from forming while it was hot. The density is an input. So fast a quench leaves far more dangling bonds than a real film has, and the composition may really crystallise or unmix.", "cell": "Number 4 of 6. One cell's values scatter about the glass's.", "atoms_in_the_cell": {"C": 49, "H": 42, "Si": 37}, "structure": {"method": "A learned potential's quench, last relaxed in r²SCAN+rVV10 by our DFT code.", "cubic_cell_side_angstrom": 10.524, "positions_angstrom": {"C": [[10.03, 2.53, 1.8], [6.41, 2.01, 2.39], [6.79, 4.31, 7.62], [2.2, 7.87, 10.15], [2.51, 7.52, 7.14], [10.11, 10.27, 3.26], [7.9, 9.02, 5.34], [8.48, 6.0, 5.47], [6.39, 2.82, 7.79], [4.18, 3.3, 9.7], [3.91, 8.25, 1.84], [7.17, 8.1, 8.02], [8.93, 7.59, 2.76], [8.69, 2.77, 5.61], [7.68, 1.18, 2.05], [3.98, 9.64, 1.08], [5.89, 0.61, 9.69], [9.52, 4.18, 8.12], [7.19, 10.27, 1.93], [3.77, 4.56, 6.75], [9.35, 1.3, 9.42], [2.42, 10.15, 8.37], [1.4, 2.61, 7.31], [5.55, 5.39, 1.29], [3.18, 6.25, 4.3], [4.31, 1.67, 5.54], [1.12, 0.17, 0.42], [5.63, 6.75, 6.14], [1.1, 3.04, 10.15], [4.76, 6.26, 9.11], [7.85, 6.08, 10.05], [7.41, 3.35, 10.42], [9.85, 2.76, 4.6], [10.13, 7.06, 8.19], [6.19, 7.1, 3.42], [0.17, 8.01, 5.3], [1.95, 5.25, 8.88], [10.37, 5.77, 0.49], [8.01, 4.62, 2.72], [0.87, 9.87, 8.07], [5.38, 4.31, 4.27], [3.06, 9.67, 5.19], [0.9, 5.17, 6.14], [7.45, 2.3, 4.92], [6.47, 8.23, 0.48], [2.72, 5.26, 1.27], [2.42, 3.4, 4.3], [9.64, 8.81, 0.27], [0.36, 5.38, 3.38]], "H": [[4.02, 9.9, 4.74], [5.02, 7.61, 6.39], [2.86, 7.25, 4.03], [6.45, 8.88, 7.76], [0.51, 0.11, 7.37], [6.61, 2.25, 5.61], [6.79, 0.31, 9.14], [0.53, 10.48, 3.79], [2.68, 8.79, 4.69], [2.44, 2.48, 3.71], [5.81, 2.26, 1.5], [2.64, 0.7, 8.31], [2.29, 2.11, 1.87], [1.78, 1.6, 7.18], [7.2, 2.14, 7.52], [9.21, 7.0, 7.62], [6.23, 8.09, 3.87], [5.07, 0.31, 9.03], [8.04, 8.65, 8.4], [5.75, 1.36, 2.99], [3.68, 2.65, 10.43], [4.21, 1.25, 4.54], [8.51, 1.15, 8.75], [1.16, 7.74, 9.87], [5.19, 1.23, 5.99], [3.63, 10.42, 1.78], [3.83, 8.43, 2.91], [1.47, 8.94, 2.31], [9.67, 4.94, 0.59], [5.23, 4.89, 2.21], [5.55, 2.57, 7.16], [4.76, 9.28, 7.29], [8.95, 2.08, 6.43], [1.25, 7.26, 2.08], [7.04, 9.54, 4.92], [2.07, 2.74, 9.73], [3.45, 1.34, 6.11], [8.27, 9.69, 6.14], [6.73, 9.98, 2.9], [2.38, 10.49, 4.99], [1.1, 8.22, 4.77], [7.59, 1.26, 4.57]], "Si": [[8.61, 2.08, 0.56], [0.32, 9.58, 1.64], [2.61, 5.93, 6.07], [8.33, 4.38, 6.51], [9.75, 3.92, 3.07], [10.34, 6.54, 2.14], [0.98, 3.35, 5.55], [9.38, 8.8, 4.19], [10.36, 6.16, 5.07], [6.74, 3.42, 3.57], [5.54, 7.22, 1.72], [10.51, 2.69, 8.66], [4.31, 4.99, 0.04], [7.99, 4.52, 9.07], [10.34, 10.26, 9.68], [7.37, 7.41, 6.25], [4.1, 3.5, 5.21], [2.27, 4.97, 3.24], [5.8, 9.96, 0.64], [2.58, 9.7, 10.25], [3.31, 9.19, 7.0], [7.28, 4.88, 0.97], [9.34, 1.42, 3.14], [5.29, 5.42, 7.42], [1.38, 4.82, 0.04], [5.92, 2.5, 9.55], [8.09, 8.7, 1.34], [0.69, 8.18, 7.18], [2.59, 7.1, 1.23], [2.97, 6.82, 8.8], [5.07, 6.05, 4.48], [6.44, 7.17, 9.5], [1.07, 1.93, 1.03], [7.84, 6.24, 3.63], [0.37, 5.39, 7.89], [9.49, 7.02, 9.96], [2.86, 3.78, 8.14]]}}, "density": {"method": "It's an input.", "g_per_cm3": 2.38}, "pressure": {"method": "The static pressure at that density, in r²SCAN+rVV10 by our DFT code.", "known_error": "It was within 1.5 GPa of VASP's in 19 films. It depends on the quench, and isn't a prediction of a deposited film's stress.", "gpa": 1.4}, "thermal_conductivity": {"method": "Calculated by the harmonic theory of Allen and Feldman, in r²SCAN+rVV10 without spin, by our plane-wave PAW DFT code. That relaxed the cell's atoms again at its volume, to 0.003 eV/Å, and found its force constants by perturbation theory, at 500 eV and the k-point (¼, ¼, ¼). They were interpolated to 4×4×4 wavevectors, with the long-ranged forces of the Born charges. A mode's diffusivity sums its couplings to the others by the heat flux, and we gave that sum's delta function a Gaussian's standard deviation of 1.9 meV, which is four spacings of the lower half of the modes. The modes have Bose–Einstein statistics, and the structure is frozen at every temperature. Anharmonicity, the long free paths of sound waves, any electrons' heat and a film's interfaces are left out.", "known_error": "It failed its check, and can read far too low. For 17 films of silicon nitride, silicon and carbon at room temperature, it gave a median 0.7 of the measured value, and 0.4 to 1.0 for eight in ten. It told them apart no better than one constant does. Hydrogenated silicon came out at a third of the measured value, and a bulk diamond-like carbon at under a tenth. Three carbon films read 0.8 to 1.5 at room temperature, and 0.4 to 0.9 at 100 K.", "cautions": ["Some of these results are doubtful; see the notes after them."], "at_300_k_w_per_m_k": 1.05, "along_x_y_and_z_at_300_k_w_per_m_k": [1.13, 0.899, 1.11], "by_temperature_w_per_m_k": {"100 K": 0.416, "150 K": 0.653, "200 K": 0.827, "250 K": 0.953, "300 K": 1.05, "400 K": 1.17, "500 K": 1.24, "600 K": 1.28}, "notes_on_the_results": {"cautions": ["In this cell, halving or doubling the Gaussian changes the value at 100 K by 21%."]}}, "dielectric_response": {"method": "Perturbation theory in r²SCAN+rVV10 by our DFT code, on a shifted 2×2×2 mesh, with the ions' part from the harmonic modes at Γ. One soft mode can dominate that part in a cell.", "known_error": "These weren't checked against measurements, and defect levels in a quenched cell's gap can inflate them. In 16 cells the electronic constant was a median 7% above that of a method in VASP, and the static one 11%.", "electronic_dielectric_constant": 5.37, "static_dielectric_constant": 7.69, "mean_born_charges_e": {"C": -1.87, "H": -0.05, "Si": 2.53}}, "run_times": ["r²SCAN+rVV10 relaxation, perturbation theory with a field and Allen–Feldman sums in our DFT code (128 atoms): 694 s on 16 vCPUs (AMD EPYC)."]}